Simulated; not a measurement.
{"formula": "BaErCuSe3", "space_group": "Cmcm", "property": "Bader charges", "method": {"name": "r²SCAN+rVV10, with Bader's analysis of the density", "program": "our DFT code", "known_error": "In our tests on ten compounds of lanthanides with 4f in the core, our DFT code's charge on the lanthanide was 0.03 to 0.08 e higher than VASP's, and no other element's differed by more."}, "notes": ["A Bader charge is not an oxidation state: in a salt it's usually smaller, and in an alloy it also counts how the atoms share the space.", "Our own script averages the atoms' charges, and gives any maximum of the density on a bond between two like atoms of a non-metal or metalloid to those atoms.", "The remaining notes are on the crystal's structure and ground state.", "Er is calculated as trivalent, with its 4f electrons held in the core, so their moment and levels are left out. Its PAW file is pslibrary's, regenerated with an added f projector that was set by agreement with VASP.", "r²SCAN+rVV10 puts Cu's and Ag's filled d levels too high, so such a compound's gap is typically 0.6 to 1.1 eV too narrow, and can close."], "values": {"mean_charges_e": {"Ba": 1.45, "Er": 1.88, "Cu": 0.3, "Se": -1.21}, "mean_basin_volumes_Å3": {"Ba": 26.3, "Er": 15.2, "Cu": 14.3, "Se": 31.5}}, "structure": {"cell": {"a": 4.121, "b": 13.897, "c": 10.49}, "sites": [["Ba", "4c", 0, 0.2536, 0.25], ["Er", "4a", 0, 0, 0], ["Cu", "4c", 0, 0.5329, 0.25], ["Se", "4c", 0, 0.9325, 0.25], ["Se", "8f", 0, 0.366, 0.5594]], "relaxed_in": "r²SCAN+rVV10", "starting_structure": "a calculated one from the Open Quantum Materials Database"}, "ground_state": {"method": "r²SCAN+rVV10", "program": "our DFT code", "energy_above_hull_meV_per_atom": 0, "magnetic_order_without_4f_moments": "none"}, "run_times": {"this_property": ["Our DFT code, r²SCAN+rVV10 single point with Bader charges (12 atoms, 144 k-points): 48 s on 4 vCPUs (AMD EPYC)."]}}